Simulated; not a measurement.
{"formula": "Ca2Mn2O2SeS", "space_group": "Cm", "property": "band gap", "method": {"name": "HSE06, without phonons or spin–orbit coupling", "program": "dft", "known_error": "In our tests on 44 magnetic insulators of 3d metals, HSE06 missed the measured gap, mostly an edge of absorption, by 0.7 eV on average, and was usually too wide."}, "notes": ["Whether the gap is direct is judged in the zone of the magnetic cell, which is twice as large as the crystal's primitive cell and folds its bands.", "Excitations within a partly filled d shell can absorb light far below this gap.", "The remaining notes are on the crystal's structure and ground state.", "r²SCAN can choose the wrong magnetic order, or give one to a crystal that really has none."], "structure": {"cell": {"a": 13.447, "b": 3.821, "c": 5.857, "beta": 89.86}, "sites": [["Ca", "2a", 0, 0, 0], ["Ca", "2a", 0.3273, 0, 0.4977], ["Mn", "2a", 0.6029, 0, 0.596], ["Mn", "2a", 0.711, 0, 0.115], ["O", "2a", 0.5892, 0, 0.9367], ["O", "2a", 0.7339, 0, 0.4481], ["Se", "2a", 0.3263, 0, 0.9927], ["S", "2a", -0.0029, 0, 0.4937]], "relaxed_in": "r²SCAN", "starting_structure": "a calculated one from the Open Quantum Materials Database"}, "values": {"band_gap_eV": 3.37, "gap_type": "direct", "least_direct_gap_eV": 3.37}, "ground_state": {"method": "r²SCAN", "program": "dft", "energy_above_hull_meV_per_atom": 0, "band_gap_eV": 2.4, "magnetic_order": "antiferromagnetic"}, "run_times": {"this_property": ["HSE06 single point with band energies (16 atoms, 24 k-points, bands at 5 k-points, spin-polarised): 56 s on 16 vCPUs (AMD EPYC)."]}}